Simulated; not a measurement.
{"title": "Diffusion of In through Ti₃SiC₂, by Si vacancies", "series": ["Guests in Ti₃SiC₂, on the Si site", "In in conducting carbides, on a non-metal's site"], "method": "Plane-wave PAW DFT in our DFT code, in a neutral periodic cell of the ideal crystal, of fixed size, at 0 K, with no zero-point energy or spin–orbit coupling. The learned potential PET-OMat-S 1.0 proposed starting structures, and gives none of the values. r²SCAN relaxed them with quicker settings: a 2×2×2 k-mesh, a smearing of 0.2 eV, coarser grids, larger cores for a host's late metals, and plane waves that fade out around 390 eV. r²SCAN's energies are single points at those structures, on a 6×6×4 mesh (interpolated from a coarser one) with that cutoff at 390 eV and a search for lower electronic and magnetic states, and are extrapolated from a smearing of 0.1 eV to none. PBEsol, RPBE and optB86b-vdW gave single points on the coarse mesh, with spin only where r²SCAN has moments and with those structures stretched to each one's own lattice, and take r²SCAN's correction for the mesh.", "search": "The potential found 5 forms and tried 34 paths between them. r²SCAN then made 4 relaxations, screened the saddles that could matter by single points, and made 3 climbing-image elastic bands, from bent starts. No saddle's vibrations were calculated. The search allows one vacancy, within 6.1 Å of the guest, and at most one host atom on a wrong site, so it leaves out clusters of vacancies. This is diffusion through the perfect lattice, while in a real film grain boundaries are often much faster.", "definitions": "The migration barrier is the highest saddle of the lowest path found on which the guest can travel without end, over the defect's lowest form. The pair has to travel as a whole, so the vacancy must also get round the guest, or leave it and come back. A binding energy is positive where the two attract. The activation energies are the highest saddle over the lone guest on its site, with and without the cost of making the vacancy, and hold at low temperature while few guests are paired. But where a vacancy costs less than the binding energy, most guests on these sites are paired in equilibrium, so the one with equilibrium vacancies counts from the pair, and equals the migration barrier. Clusters aren't allowed for. A guest that prefers another sort of site has to pay that difference too. A removed host atom joins its own pure element (hexagonal close-packed Ti; diamond-cubic Si; diamond), so energies for different sites aren't for one equilibrium. A relaxation volume is by how much the defect would swell the crystal at a fixed shape (which the bulk modulus also assumes), and directions are on the conventional cell's three axes.", "known_errors": "Against measurements, the main method's activation energies with equilibrium vacancies, taken at a pure element's chemical potential or midway between the two and not at these records' narrower limits, were 51% off on average (2.25 eV, and at worst 101% too high, for Mo in MoSi₂) for 10 cases in TiC, ZrC, NbC, NiAl, MoSi₂, TiSi₂, CoSi₂ and TiN, and 9 were too high. That misses our mark for the values. The other functionals erred alike. The cell's size and the search's limits explain a part. The rest, which wasn't tested, is probably that real samples are off stoichiometry, and diffuse by clusters of defects or along boundaries. So diffusion in a real film may be many decades faster. The barrier wasn't checked apart from the other terms. In tests, a final mesh 1.6 times as dense moved 9 barriers by 0.01 eV on average (0.4% of their size, and 0.03 eV at most), and 21 vacancies' formation energies by 0.03 eV on average (1.4% of their size, and 0.13 eV at most). Cells of twice the size moved 14 barriers by 0.09 eV on average (3.0% of their size, and 0.39 eV at most), and 12 vacancies' formation energies by 0.07 eV on average (2.3% of their size, and 0.29 eV at most). VASP in our DFT code's place moved 7 barriers by 0.01 eV on average (0.3% of their size, and 0.02 eV at most), and 4 vacancies' formation energies by 0.01 eV on average (0.3% of their size, and 0.02 eV at most). The search can miss a lower path or form. Of 53 routes that a test searched again, twice as hard and with other potentials, 4 ended with a saddle or a resting form over 0.1 eV lower, and 2 with one that much higher, by up to 23% of the barrier. Binding energies are less sure in proportion. The denser mesh moved 7 of them by 0.03 eV on average (9% of their size, and 0.06 eV at most), and the larger cells moved 10 by 0.04 eV (10%, and 0.14 eV at most).", "host": {"name": "Ti₃SiC₂", "structure": "layered MAX phase", "space_group": "P6_3/mmc (194)", "r²SCAN lattice constants, Å": [3.067, 3.067, 17.681], "r²SCAN bulk modulus, GPa": 193, "supercell": "192 sites, at least 12.27 Å from their images", "formation energy, eV per atom": {"r²SCAN": -0.97, "PBEsol": -0.93, "RPBE": -0.86, "optB86b-vdW": -0.93}, "r²SCAN mean Bader charges, e": {"Ti": 1.62, "Si": -1.04, "C": -1.92}}, "values": {"migration barrier, eV": {"r²SCAN": 0.91, "PBEsol": 0.93, "RPBE": 0.88, "optB86b-vdW": 0.9}, "vacancy's formation energy, eV": {"against pure Si": {"r²SCAN": 2.04, "PBEsol": 2.48, "RPBE": 1.96, "optB86b-vdW": 2.3}}, "activation energy with equilibrium vacancies, eV": {"against pure Si": {"r²SCAN": 2.98, "PBEsol": 3.42, "RPBE": 2.86, "optB86b-vdW": 3.22}}, "binding energy of the lowest pair, eV": {"r²SCAN": -0.04, "PBEsol": -0.01, "RPBE": -0.02, "optB86b-vdW": -0.03}, "activation energy at a fixed concentration of vacancies, eV": {"r²SCAN": 0.94, "PBEsol": 0.94, "RPBE": 0.9, "optB86b-vdW": 0.93}, "r²SCAN binding energy of a pair 5.31 Å apart, eV": -0.04, "the path's highest hop that moves the guest": {"in which": "the guest moves 2.89 Å", "its top over the lowest pair, eV": {"r²SCAN": 0.91, "PBEsol": 0.93, "RPBE": 0.88, "optB86b-vdW": 0.9}}, "directions": "That barrier is for travel within the (0 0 1) plane or any equivalent. No way in all three dimensions was established. A vacancy that goes further than 6.1 Å from the guest wasn't tried, and might open more directions at that barrier.", "agreement": "r²SCAN, PBEsol, RPBE and optB86b-vdW put the migration barrier from 0.88 to 0.93 eV, a spread of 5% of r²SCAN's value."}, "rates": {"about": "Each is log₁₀ of a rate in s⁻¹, as ν exp(−E/kT) with that functional's energy. ν is 2.1 THz, the frequency in a sine-shaped well of the limiting hop's r²SCAN height, length and mass. That leaves out the entropy and the number of equivalent hops, which can add two or more decades, and an error of 0.1 eV is 0.75 decades at 400 °C.", "one pair's passages over the highest saddle": {"100 °C": {"r²SCAN": 0.1, "PBEsol": -0.2, "RPBE": 0.5, "optB86b-vdW": 0.2}, "400 °C": {"r²SCAN": 5.5, "PBEsol": 5.4, "RPBE": 5.7, "optB86b-vdW": 5.6}, "800 °C": {"r²SCAN": 8.1, "PBEsol": 8.0, "RPBE": 8.2, "optB86b-vdW": 8.1}}}, "the lowest form, in r²SCAN": {"form": "The guest is on a site of Si, 0.0 Å from its centre. Empty site: Si (5.3 Å from the guest).", "guest's nearest atoms' distances, Å": {"Ti": [2.77, 2.77, 2.77, 2.77, 2.77, 2.77], "Si": [3.04, 3.05, 3.08, 3.08, 3.1, 3.1]}, "guest's Bader charge, e": -0.63, "guest's Bader volume, Å³": 21.6, "guest's moment, μB": 0.0, "relaxation volume, Å³": 8.2, "atoms around the guest (x y z from it, Å)": "Ti 1.56 0.90 2.10; Ti 1.56 0.90 -2.10; Ti 0.01 -1.81 -2.10; Ti -1.56 0.91 -2.10; Ti -1.57 0.91 2.10; Ti 0.00 -1.81 2.10; Si -3.04 -0.02 0.00; Si -1.54 -2.63 0.00; Si 1.46 -2.71 0.00; Si -1.62 2.62 0.00; Si 3.10 0.04 0.00; Si 1.58 2.67 0.00"}, "the highest saddle, in r²SCAN": {"on a hop in which": "the guest moves 2.89 Å", "guest's nearest atoms' distances, Å": {"Ti": [2.58, 2.58, 2.94, 2.94, 2.94, 2.94], "Si": [2.58, 2.88], "C": [3.26, 3.26]}, "guest's Bader charge, e": -0.86, "guest's Bader volume, Å³": 26.5, "guest's moment, μB": 0.0, "relaxation volume, Å³": 10.0, "atoms around the guest (x y z from it, Å)": "Ti 0.00 1.29 2.23; Ti 0.00 1.29 -2.23; Si 0.02 -2.58 0.00; Si 0.00 2.88 0.00; Ti 1.50 -1.46 -2.06; Ti 1.50 -1.46 2.06; Ti -1.50 -1.46 -2.06; Ti -1.50 -1.46 2.06; C 0.00 -0.55 -3.21; C 0.00 -0.55 3.21"}, "path": {"about": "Energies here are r²SCAN's with the quicker settings, over form A, which is the lowest with the final ones. These hops can be repeated without end, and each round advances the guest by 2.66 Å along [1 2 0] on average.", "forms": {"A": {"energy, eV": 0.0, "form": "The guest is on a site of Si, 0.0 Å from its centre. Empty site: Si (5.3 Å from the guest)."}, "B": {"energy, eV": 0.04, "form": "The guest is on a site of Si, 0.09 Å from its centre. Empty site: Si (3.0 Å from the guest)."}}, "hops": [{"from": "A", "to": "B", "in which": "an atom of Si moves 3.0 Å", "top, eV": 0.66}, {"from": "B", "to": "B", "in which": "the guest moves 2.89 Å", "top, eV": 0.88}, {"from": "B", "to": "B", "in which": "an atom of Si moves 2.82 Å", "top, eV": 0.45}, {"from": "B", "to": "A", "in which": "an atom of Si moves 3.0 Å", "top, eV": 0.66}]}, "run_times": ["r²SCAN relaxation of the perfect supercell, in our DFT code (192 atoms): 189 s on 16 vCPUs (AMD EPYC).", "r²SCAN single points at the full cutoff, on the fine mesh with a search for lower electronic states, and on the coarse mesh, in our DFT code, 2 runs (191 to 192 atoms): 1,131 to 1,144 s each on 32 vCPUs (AMD EPYC, Intel Xeon).", "single points in PBEsol, RPBE, optB86b-vdW, in our DFT code, 2 runs (191 to 192 atoms): 349 to 435 s each on 8 vCPUs (AMD EPYC, Intel Xeon).", "relaxations of a reference crystal or molecule in each functional, in our DFT code, 10 runs (2 to 12 atoms): 4 to 38 s each on 8 vCPUs (AMD EPYC).", "a search for forms and paths with the learned potential PET-OMat-S 1.0, which only proposes structures (191 atoms): 1,489 s on 8 vCPUs (AMD EPYC).", "a stretch of the search for the lowest path, which is many r²SCAN relaxations and elastic bands, in our DFT code (191 atoms): 106 s on one H100.", "r²SCAN single points at the full cutoff, on the fine mesh with a search for lower electronic states, and on the coarse mesh, in our DFT code, 5 runs (191 to 192 atoms): 61 to 94 s each on one H100.", "single points in PBEsol, RPBE, optB86b-vdW, in our DFT code, 2 runs (191 to 192 atoms): 13 to 59 s each on one H100.", "a search for single sites' forms with the learned potential PET-OMat-S 1.0, which only proposes structures, 2 runs (191 to 192 atoms): 69 to 1,335 s each on 4 vCPUs (AMD EPYC).", "r²SCAN relaxations of one site, in our DFT code, 2 runs (191 to 192 atoms): 210 to 555 s each on 8 vCPUs (AMD EPYC, Intel Xeon Platinum 8375C)."]}